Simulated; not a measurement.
{"formula": "KF", "space_group": "Fm-3m", "property": "the optical frequencies, with the atoms that move in each", "method": {"name": "lattice dynamics at Γ, starting from the crystal as relaxed in r²SCAN-L", "program": "VASP 6.6.1", "run_in": "r²SCAN-L", "as_run": ["VASP calculated the vibrations at Γ from displacements in r²SCAN-L, for the relaxed crystal."], "in_general": "The harmonic frequencies at the zone centre of the primitive cell are calculated in the ground state's own method and magnetic order, for a metal or an insulator. They leave out the longitudinal shift, anharmonicity and the rest of the zone, so they can't show that a crystal is stable. Against 15 or more crystals' measurements, r²SCAN's and HSE06's highest frequency was typically 2 or 3% off, more if soft. Our DFT code gives the force constants, or VASP the forces on displaced atoms, from which our own scripts take them. The scripts impose the crystal's symmetry and the acoustic sum rule, and find the modes."}, "notes": ["VASP calculated the vibrations at Γ from displacements in r²SCAN-L, for the relaxed crystal."], "structure": {"cell": {"a": 5.309}, "sites": [["K", "4a", 0, 0, 0], ["F", "4b", 0.5, 0.5, 0.5]], "relaxed_in": "r²SCAN-L", "starting_structure": "a measured one from the Crystallography Open Database"}, "values": {"lowest_optical_vibration_at_Γ_in_cm⁻¹": 192, "highest_vibration_at_Γ_without_the_longitudinal_shift_in_cm⁻¹": 192}, "notes_on_the_results": {"notes": ["Optical vibrations at Γ in cm⁻¹: 192 (×3). Its kinetic energy is 67% F and 33% K. In a polar crystal these are the transverse frequencies.", "Each element's frequency in cm⁻¹, if one of its atoms moved in every primitive cell, all in step, with the other atoms held, as a root mean square over sites and directions: K 110 and F 157. That leaves out the forces between an atom and its own copies, the nearest 3.8 Å away, so an atom that moved alone could be far faster. The root mean square of all the frequencies at Γ, with the three acoustic ones as zero, is 135 cm⁻¹."]}, "run_times": {"this_calculation": ["VASP, r²SCAN-L forces in one displaced cell for Γ phonons, 2 runs (2 atoms, 6×6×6 k-mesh): 22 to 29 s each on 16 vCPUs (AMD EPYC)."]}}